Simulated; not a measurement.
{"formula": "PbWO4", "space_group": "I4_1/a", "property": "the elastic constants, and the bulk, shear and Young's moduli", "method": {"name": "small strains, starting from the crystal as relaxed in rev-vdW-DF2", "program": "VASP 6.6.1", "run_in": "rev-vdW-DF2", "as_run": ["VASP strained the relaxed crystal, in rev-vdW-DF2."], "in_general": "The cell is strained slightly along each independent direction, its atoms are relaxed, and the elastic constants are read from the stresses, in the ground state's own method and magnetic order. The moduli are Hill's means for a dense polycrystal at 0 K. They say how a perfect crystal gives at first, and nothing of when it yields or breaks. Our DFT code, VASP or ABINIT gives the forces and stresses, and our own scripts fit the constants to them. Outside our DFT code they also relax the atoms, and they correct VASP's stress for its cutoff."}, "notes": ["VASP strained the relaxed crystal, in rev-vdW-DF2."], "values": {"bulk_modulus_in_GPa": 72, "shear_modulus_in_GPa": 26, "Young's_modulus_in_GPa": 70}, "structure": {"origin_choice": 2, "cell": {"a": 5.492, "c": 12.086}, "sites": [["Pb", "4a", 0, 0.25, 0.125], ["W", "4b", 0, 0.25, 0.625], ["O", "16f", 0.1424, 0.0172, 0.7075]], "relaxed_in": "rev-vdW-DF2", "starting_structure": "a measured one from the Crystallography Open Database"}, "notes_on_the_results": {"notes": ["Elastic constants in GPa (atoms relaxed under strains of about 1%, x along a and y in the plane of a and b): C₁₁ = 110, C₁₂ = 67.6, C₁₃ = 51.3, C₃₃ = 93.2, C₄₄ = 25.3, C₆₆ = 40.6, C₁₆ = −12.3.", "A polycrystal, by Hill's mean: bulk modulus 71.9 GPa, shear modulus 26.2 GPa, Young's modulus 70.1 GPa, Poisson's ratio 0.34."]}, "run_times": {"this_calculation": ["The learned potential PET-OMat, finite-difference Hessian to precondition DFT's relaxation, 5 runs (12 atoms): 10 to 11 s each on 4 vCPUs (AMD EPYC), summing to 53 s.", "VASP, rev-vdW-DF2 relaxation in a fixed cell for the elastic constants, 5 runs (12 atoms, 128 k-points): from 2.3 min (2 steps) to 15 min (6 steps) on 16 vCPUs (AMD EPYC), summing to 43 min.", "Together these used 12 vCPU-hours."]}}